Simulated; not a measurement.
{"material": "amorphous SiO₂/largely crystalline HfO₂ with an oxide layer of 50% B and 50% Pa, at 3.6×10¹⁴ cations/cm²", "family": "thinner and thicker dipole layers between amorphous silica and largely crystalline hafnia", "design": {"dopant": "Pa", "codopant": "B", "share": 50, "cations": 4}, "added_cations_1e14_per_cm2": {"B": 1.81, "Pa": 1.81}, "method": "Learned potentials made this structure. NEP89 quenched the two films, and PET-MAD relaxed them, and then, with every mass set to 25 u, melted the middle of the stack at 5000 K, held it at 3200 K for 4.5 ps, cooled it to 1400 K in 9 ps and then to 100 K, and relaxed it. r²SCAN at 500 eV (PAW, Γ point, dipole correction) then relaxed it for up to 12 steps, towards 0.12 eV/Å. Atoms tagged 0 stayed where the potentials put them, and those tagged 2 moved as one body. The undoped stacks' and crystalline oxides' values were calculated beforehand in the DFT code, with the same PAW files. A threshold shift is the vacuum step of a blank, which is the same stack with a layer of HfO₂, less this stack's. The blank's layer has as many cations as this one. What HSE06 adds to the blank is taken from a blank with eight. No cell was tested for whether bonds still join the silica to the hafnia.", "check_against_measurements": "At this dose the method failed its check. With La, Al and Y, mean shifts from the blank were 0.165 V off, where predicting no shift gives 0.166, though the three came out in the measured order. From the stack with no layer, which wasn't the check's zero, they were 0.05 V off. The measured values were interpolated or scaled from other doses, and the other elements and quantities are unchecked at this one. No measured shift was compared for B. No measured shift was compared for Pa.", "limits": "There is no silicon channel, gate metal or fixed charge, and the layer was put at the interface by hand. The potentials have no explicit long-range electrostatics. PET-MAD's energies favour large dipoles more than r²SCAN's do, so it probably exaggerates differences between layers. The slab's free faces can set its gap. The melt's height is fixed by an assumed volume for each oxide, which the added thickness mostly repeats.", "note": "This is one small glass. Its step scatters from glass to glass by 0.6 to 1.2 V, depending on the layer, so only the mean of many is a prediction. A state's shares are as the DFT code divides it among the atoms, and another division would give other shares.", "zero_of_the_shifts": "The blank only adds HfO₂ to HfO₂, which should shift nothing, yet its vacuum step lies 0.21 ± 0.05 V from that of the stack with no layer, for an unknown cause. So the zero of these shifts is unsure by about that much, and those from the blank were mostly more negative than the measured ones.", "threshold_shift_of_all_cells_V": {"mean": -0.231, "standard_error": 0.065, "cells": 126, "mean_from_the_stack_with_no_layer": -0.014}, "r2SCAN": {"vacuum_step_hafnia_less_silica_eV": -1.087, "slab_gap_eV": 3.549, "highest_filled_state_shares": {"O": 0.93, "Si": 0.0, "Hf": 0.05, "B": 0.0, "Pa": 0.01}, "lowest_empty_state_shares": {"O": 0.09, "Si": 0.0, "Hf": 0.0, "B": 0.0, "Pa": 0.9}, "threshold_shift_V": -0.085, "largest_force_left_eV_per_angstrom": 0.085, "dopants": {"B": {"effective_coordination_number": 3.47, "oxygen_bond_angstrom": 1.438, "share_of_its_oxygens_on_Si": 0.14, "share_of_its_oxygens_on_Hf": 0.86}, "Pa": {"effective_coordination_number": 5.35, "oxygen_bond_angstrom": 2.172, "share_of_its_oxygens_on_Si": 0.31, "share_of_its_oxygens_on_Hf": 0.77}}, "Si_O_Si_bridges": 43, "oxygens_on_one_Si": 10, "O_O_bonds": 0}, "structure_from_the_learned_potentials": {"cell_angstrom": [10.5, 10.5, 28.0], "elements": "O Si O Si O O O Si O O Si Si O O Si Si O Si O Si O O O O O O Si O O Si Si O Si O O O O O O O O O Si O Si Si Si Si O O O O O O O O Si Si O O O O Si Si O O Si O O O O Si O O Hf O Hf O O O O O O O Hf Hf O Hf O O O O O O O O O O O Hf O Hf O O O Hf Hf O Hf O Hf O O O O Hf O O O O O Hf Hf Hf O Hf O Hf O O O O O Hf Hf O Hf Hf Hf O Hf O Hf O B O O Pa O O Pa O B O O O", "tags": "100110101110011100010110001110011100100000011001011110001000101100111110121121111111111222122111222222212111222122212121222111112221211222211122111111111111", "positions_angstrom": [[7.478, 3.88, 12.208], [8.084, 5.656, 6.686], [2.458, 1.23, 7.882], [1.366, 1.734, 13.796], [4.162, 6.231, 10.021], [4.621, 7.228, 5.591], [2.497, 3.054, 9.99], [8.967, 0.831, 7.27], [2.592, 7.154, 13.426], [6.042, 7.939, 10.4], [2.95, 3.147, 11.606], [7.81, 8.662, 6.887], [7.625, 8.585, 8.52], [9.225, 8.286, 10.085], [2.221, 7.946, 12.09], [6.616, 9.216, 9.643], [8.011, 5.58, 8.314], [2.859, 3.557, 5.853], [8.404, 7.239, 6.359], [4.745, 7.283, 11.084], [5.014, 1.647, 7.328], [1.185, 9.069, 12.546], [3.673, 8.436, 11.478], [6.356, 9.006, 6.255], [0.539, 3.223, 8.05], [4.599, 8.04, 8.054], [8.394, 5.2, 12.485], [8.669, 5.847, 10.984], [5.262, 6.447, 12.361], [5.016, 5.669, 6.005], [3.93, 6.607, 8.48], [7.246, 10.1, 10.876], [1.239, 7.366, 9.323], [1.554, 2.421, 18.963], [9.648, 1.973, 6.321], [4.716, 5.544, 7.583], [10.278, 0.062, 10.965], [10.43, 6.488, 9.038], [6.643, 5.344, 5.921], [5.637, 10.237, 8.844], [2.336, 6.854, 8.238], [2.965, 3.714, 7.464], [6.07, 1.26, 8.475], [2.944, 4.526, 12.45], [6.252, 7.122, 13.514], [10.417, 3.417, 6.532], [4.815, 8.59, 6.525], [10.412, 10.038, 12.488], [9.85, 0.458, 8.564], [0.156, 0.698, 13.558], [8.976, 9.365, 12.826], [1.92, 2.12, 12.336], [1.594, 7.074, 10.877], [3.967, 4.629, 5.258], [7.546, 1.38, 7.828], [0.984, 8.976, 9.13], [7.471, 9.812, 12.492], [3.644, 0.997, 6.74], [3.87, 9.921, 6.31], [9.304, 4.615, 6.301], [4.474, 2.58, 11.851], [1.226, 3.705, 5.549], [8.924, 6.586, 9.558], [0.11, 4.484, 14.71], [8.76, 9.914, 6.482], [3.258, 1.998, 5.493], [10.106, 9.683, 9.62], [6.498, 8.698, 13.138], [6.207, 2.151, 9.807], [1.464, 5.287, 15.08], [0.156, 9.606, 17.563], [2.073, 2.758, 8.416], [3.055, 4.387, 17.293], [3.146, 9.054, 20.92], [8.326, 3.375, 17.124], [7.644, 6.318, 13.398], [1.394, 7.94, 21.206], [4.836, 2.354, 19.049], [3.478, 1.8, 16.794], [4.579, 4.045, 15.22], [8.336, 10.09, 15.347], [4.781, 7.607, 19.116], [6.294, 10.068, 16.88], [1.138, 5.201, 18.564], [10.141, 0.822, 18.681], [3.161, 6.122, 18.531], [6.682, 4.638, 17.077], [10.145, 0.027, 22.309], [8.393, 4.125, 22.735], [4.892, 4.124, 22.742], [9.684, 7.198, 16.754], [8.396, 1.319, 22.684], [1.396, 9.379, 22.732], [3.571, 7.069, 16.871], [8.328, 10.366, 18.595], [4.929, 5.09, 18.781], [10.144, 9.055, 20.919], [8.393, 9.377, 22.735], [4.894, 6.567, 22.685], [3.146, 5.274, 22.311], [10.141, 1.277, 20.724], [3.146, 0.024, 22.311], [1.391, 6.568, 22.678], [8.268, 2.374, 19.021], [1.39, 1.32, 22.681], [6.752, 6.092, 18.575], [10.061, 6.482, 18.564], [6.477, 2.1, 17.08], [6.644, 0.025, 22.311], [3.147, 3.805, 20.92], [8.392, 2.689, 21.209], [8.408, 7.668, 19.079], [6.64, 3.806, 20.921], [3.146, 1.278, 20.729], [4.895, 9.376, 22.738], [1.199, 3.624, 17.344], [6.639, 6.528, 20.729], [2.517, 1.112, 14.73], [6.642, 9.056, 20.919], [1.39, 7.873, 18.907], [10.144, 6.527, 20.724], [8.393, 7.94, 21.208], [6.643, 5.274, 22.313], [6.885, 1.002, 15.291], [1.424, 10.351, 19.289], [6.36, 2.33, 11.73], [8.044, 2.568, 15.287], [3.152, 0.859, 18.673], [1.397, 4.126, 22.734], [3.145, 6.528, 20.727], [4.898, 1.318, 22.687], [9.931, 4.465, 16.219], [8.395, 6.566, 22.678], [4.938, 3.594, 17.301], [4.733, 8.672, 17.459], [10.145, 3.803, 20.919], [4.894, 7.938, 21.21], [1.396, 2.689, 21.207], [10.145, 5.274, 22.308], [7.014, 0.808, 13.046], [6.544, 0.887, 18.669], [4.85, 10.257, 18.908], [4.893, 2.688, 21.211], [6.643, 1.28, 20.727], [1.428, 9.253, 18.278], [9.732, 4.866, 13.39], [0.72, 2.969, 14.613], [8.417, 8.815, 16.941], [5.367, 6.929, 14.81], [4.875, 1.094, 14.967], [3.557, 5.572, 14.388], [2.749, 9.556, 17.587], [3.654, 1.336, 15.464], [6.556, 7.526, 17.204], [10.179, 2.174, 17.245], [8.611, 5.101, 18.557]]}, "structure_after_r2SCAN": {"cell_angstrom": [10.5, 10.5, 28.0], "elements": "O Si O Si O O O Si O O Si Si O O Si Si O Si O Si O O O O O O Si O O Si Si O Si O O O O O O O O O Si O Si Si Si Si O O O O O O O O Si Si O O O O Si Si O O Si O O O O Si O O Hf O Hf O O O O O O O Hf Hf O Hf O O O O O O O O O O O Hf O Hf O O O Hf Hf O Hf O Hf O O O O Hf O O O O O Hf Hf Hf O Hf O Hf O O O O O Hf Hf O Hf Hf Hf O Hf O Hf O B O O Pa O O Pa O B O O O", "tags": "100110101110011100010110001110011100100000011001011110001000101100111110121121111111111222122111222222212111222122212121222111112221211222211122111111111111", "positions_angstrom": [[7.185, 4.005, 12.144], [8.084, 5.656, 6.686], [2.458, 1.23, 7.882], [1.18, 1.747, 13.672], [4.136, 6.227, 10.023], [4.621, 7.228, 5.591], [2.461, 3.093, 9.96], [8.967, 0.831, 7.27], [2.557, 7.257, 13.416], [5.996, 7.93, 10.388], [2.816, 3.202, 11.574], [7.81, 8.662, 6.887], [7.625, 8.585, 8.52], [9.233, 8.279, 10.057], [2.18, 8.03, 12.078], [6.587, 9.186, 9.609], [8.011, 5.58, 8.314], [2.859, 3.557, 5.853], [8.404, 7.239, 6.359], [4.68, 7.312, 11.073], [5.014, 1.647, 7.328], [1.168, 9.182, 12.536], [3.622, 8.494, 11.418], [6.356, 9.006, 6.255], [0.539, 3.223, 8.05], [4.599, 8.04, 8.054], [8.172, 5.253, 12.464], [8.564, 5.916, 11.0], [5.13, 6.496, 12.389], [5.016, 5.669, 6.005], [3.93, 6.607, 8.48], [7.305, 10.061, 10.764], [1.235, 7.371, 9.324], [1.282, 1.965, 18.638], [9.648, 1.973, 6.321], [4.716, 5.544, 7.583], [10.244, 0.082, 10.921], [10.43, 6.488, 9.038], [6.643, 5.344, 5.921], [5.637, 10.237, 8.844], [2.336, 6.854, 8.238], [2.965, 3.714, 7.464], [6.07, 1.26, 8.475], [2.826, 4.591, 12.388], [6.082, 7.24, 13.513], [10.417, 3.417, 6.532], [4.815, 8.59, 6.525], [10.331, 10.059, 12.435], [9.85, 0.458, 8.564], [-0.093, 0.795, 13.454], [8.932, 9.3, 12.712], [1.661, 2.266, 12.238], [1.551, 7.119, 10.896], [3.967, 4.629, 5.258], [7.546, 1.38, 7.828], [0.984, 8.976, 9.13], [7.449, 9.804, 12.363], [3.644, 0.997, 6.74], [3.87, 9.921, 6.31], [9.304, 4.615, 6.301], [4.295, 2.547, 11.845], [1.226, 3.705, 5.549], [8.918, 6.6, 9.559], [-0.089, 4.468, 14.63], [8.76, 9.914, 6.482], [3.258, 1.998, 5.493], [10.097, 9.675, 9.599], [6.408, 8.762, 13.02], [6.145, 2.154, 9.812], [1.156, 5.436, 14.799], [-0.12, 9.221, 17.219], [2.073, 2.758, 8.416], [2.772, 4.047, 16.93], [2.867, 8.636, 20.569], [8.083, 3.054, 16.896], [7.46, 6.369, 13.441], [1.115, 7.521, 20.854], [4.565, 1.935, 18.713], [3.231, 1.473, 16.5], [4.383, 3.979, 14.972], [8.173, 9.888, 15.133], [4.456, 7.209, 18.715], [6.064, 9.731, 16.529], [0.901, 4.768, 18.322], [9.902, 0.438, 18.345], [2.868, 5.742, 18.222], [6.428, 4.309, 16.787], [9.866, -0.392, 21.957], [8.114, 3.706, 22.383], [4.613, 3.705, 22.391], [9.404, 6.863, 16.423], [8.117, 0.9, 22.332], [1.118, 8.96, 22.381], [3.294, 6.632, 16.482], [8.075, 9.975, 18.284], [4.635, 4.696, 18.466], [9.865, 8.636, 20.568], [8.114, 8.958, 22.383], [4.615, 6.149, 22.334], [2.867, 4.856, 21.959], [9.862, 0.859, 20.373], [2.867, -0.395, 21.96], [1.112, 6.15, 22.326], [8.025, 1.962, 18.704], [1.111, 0.901, 22.33], [6.474, 5.722, 18.286], [9.794, 6.018, 18.188], [6.25, 1.788, 16.811], [6.366, -0.394, 21.96], [2.868, 3.386, 20.568], [8.114, 2.27, 20.857], [8.203, 7.266, 18.742], [6.361, 3.387, 20.57], [2.867, 0.859, 20.377], [4.616, 8.957, 22.387], [0.976, 3.186, 17.066], [6.36, 6.11, 20.378], [2.336, 0.919, 14.4], [6.363, 8.638, 20.567], [1.129, 7.453, 18.524], [9.865, 6.108, 20.373], [8.114, 7.521, 20.857], [6.364, 4.855, 21.961], [6.701, 0.749, 15.041], [1.17, 9.918, 18.945], [6.186, 2.384, 11.724], [7.818, 2.358, 15.031], [2.908, 0.408, 18.336], [1.118, 3.708, 22.383], [2.867, 6.109, 20.376], [4.619, 0.9, 22.336], [9.754, 4.27, 16.138], [8.117, 6.147, 22.327], [4.68, 3.267, 16.98], [4.532, 8.25, 16.987], [9.866, 3.384, 20.568], [4.615, 7.519, 20.858], [1.117, 2.27, 20.856], [9.866, 4.856, 21.956], [6.938, 0.795, 12.866], [6.263, 0.488, 18.333], [4.595, 9.82, 18.511], [4.614, 2.269, 20.86], [6.364, 0.861, 20.376], [1.174, 8.842, 17.912], [9.461, 4.732, 13.344], [0.723, 2.978, 14.653], [8.199, 8.488, 16.653], [5.134, 7.27, 14.785], [4.69, 0.902, 14.673], [3.304, 5.568, 14.359], [2.477, 9.143, 17.205], [3.459, 1.082, 15.161], [6.356, 7.194, 16.985], [9.904, 1.814, 16.917], [8.307, 4.694, 18.336]]}, "run_times": ["melt and quench of 2 cells with the learned potential PET-MAD, 64 runs (156 atoms): 2,902 to 4,770 s each on 4 vCPUs (AMD EPYC).", "r²SCAN relaxation, 127 runs (156 atoms): 248 to 3,036 s each on 16 vCPUs (AMD EPYC, Intel Xeon).", "HSE06 single point, 4 runs (156 atoms): 382 to 562 s each on 16 vCPUs (AMD EPYC)."]}